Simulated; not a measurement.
{"formula": "C10H13Br2N", "space_group": "Fdd2", "property": "band gap", "method": {"name": "HSE06, without phonons or spin–orbit coupling, but for the values that name the coupling", "program": "dft", "known_error": "In our tests on crystals of molecules or rare-gas atoms, HSE06's gap was 2 to 4.6 eV narrower than our G₀W₀'s and 3.8 narrower than one measured band gap, though 0.3 above one edge of absorption."}, "notes": ["HSE06's band edges were sought on its k-mesh, at points where the ground state's bands lie at or near their edges, and where its own levels pointed to a narrower gap. So a place that symmetry doesn't fix is usually taken from those bands, and is only rough.", "Coordinates of k are in the reciprocal axes of the conventional cell."], "structure": {"cell": {"a": 13.238, "b": 13.664, "c": 11.957}, "sites": [["C", "8a", 0, 0, 0], ["C", "8a", 0, 0, 0.2368], ["C", "16b", 0.0708, 0.0544, 0.0595], ["C", "16b", 0.0725, 0.0536, 0.1756], ["C", "16b", 0.0721, 0.2357, 0.6664], ["C", "16b", 0.0813, 0.0447, 0.4151], ["H", "8a", 0, 0, 0.9095], ["H", "16b", 0.0155, 0.2688, 0.7204], ["H", "16b", 0.0406, 0.2228, 0.5836], ["H", "16b", 0.0552, 0.0552, 0.5006], ["H", "16b", 0.0994, 0.1177, 0.3826], ["H", "16b", 0.1263, 0.0982, 0.0152], ["H", "16b", 0.13, 0.0959, 0.218], ["N", "8a", 0, 0, 0.3521], ["Br", "16b", 0.0959, 0.1037, 0.7278]], "relaxed_in": "r²SCAN+rVV10", "starting_structure": "a measured one from the Crystallography Open Database"}, "values": {"band_gap_eV": 4.1, "gap_type": "indirect, but nearly direct", "valence_top_at": "Γ", "conduction_bottom_at": "near k = (0.53, 0.74, 0)", "least_direct_gap_eV": 4.12, "least_direct_gap_at": "near k = (0, 0.15, 0)", "band_gap_with_spin_orbit_eV": 4.1}, "ground_state": {"method": "r²SCAN+rVV10", "program": "dft", "energy_above_hull_meV_per_atom": 186, "band_gap_eV": 3.27, "magnetic_order": "none"}, "notes_on_the_results": {"notes": ["Spin–orbit coupling doesn't change the gap in r²SCAN on this structure, and so is taken not to change HSE06's.", "The remaining notes are on the crystal's structure and ground state.", "Its volume ends 7% smaller than in the measured structure from which it began. The calculation leaves out thermal and zero-point expansion."]}, "run_times": {"this_property": ["HSE06 single point with band energies (52 atoms, 16 k-points, bands at 4 k-points): 49 s on 16 vCPUs (AMD EPYC).", "r²SCAN single point (52 atoms, 16 k-points): 17 s on 4 vCPUs (AMD EPYC).", "r²SCAN single point (52 atoms, 75 k-points): 13 s on 16 vCPUs (AMD EPYC).", "r²SCAN single point with band energies, 3 runs (52 atoms, 16 k-points): from 14 s (bands at 18 k-points) to 26 s (bands at 22 k-points) on 16 vCPUs, summing to 59 s.", "r²SCAN+SOC single point with band energies (52 atoms, 16 k-points, with a search for the band edges over many further k-points): 93 s on 16 vCPUs (AMD EPYC).", "Together these used 58 vCPU-minutes.", "Of these, the runs added for a study of the band edges with spin–orbit coupling (methods run: r²SCAN, r²SCAN+SOC) used 45 vCPU-minutes.", "A calculation may also rest on runs that weren't added for it."]}}